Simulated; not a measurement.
{"material": "amorphous SiO₂/largely crystalline HfO₂ with an oxide layer of 75% Lu and 25% Ti", "family": "dipole layers between amorphous silica and largely crystalline hafnia", "design": {"dopant": "Lu", "codopant": "Ti", "share": 25}, "added_cations_1e14_per_cm2": {"Lu": 5.44, "Ti": 1.81}, "method": "Learned potentials made this structure. NEP89 quenched the two films, and PET-MAD relaxed them, and then, with every mass set to 25 u, melted the middle of the stack at 5000 K, held it at 3200 K for 4.5 ps, cooled it to 1400 K in 9 ps and then to 100 K, and relaxed it. r²SCAN at 500 eV (PAW, Γ point, dipole correction) then relaxed it for up to 12 steps, towards 0.12 eV/Å. Atoms tagged 0 stayed where the potentials put them, and those tagged 2 moved as one body. The undoped stacks' and crystalline oxides' values were calculated beforehand in the DFT code, with the same PAW files. A threshold shift is the vacuum step of a blank, which is the same stack with a layer of HfO₂, less this stack's.", "check_against_measurements": "This method missed its check: for six elements, differences between mean shifts were 0.32 V off, where 0.25 was allowed and predicting no change gives 0.44. That supports a large change's direction, and not its size. The other quantities are unchecked. No measured shift was compared for Lu. Measured with Ti alone, in other stacks: about +0.25 V for 1 nm of its oxide (Maeng et al., Applied Physics Letters 96, 082905, 2010).", "limits": "There is no silicon channel, gate metal or fixed charge, and the layer was put at the interface by hand. The potentials have no explicit long-range electrostatics. PET-MAD's energies favour large dipoles more than r²SCAN's do, so it probably exaggerates differences between layers. The slab's free faces can set its gap. The melt's height is fixed by an assumed volume for each oxide, which the added thickness mostly repeats.", "note": "This is one small glass. Its step scatters from glass to glass by 0.6 to 1.2 V, depending on the layer, so only the mean of many is a prediction. A state's shares are as the DFT code divides it among the atoms, and another division would give other shares.", "zero_of_the_shifts": "The blank only adds HfO₂ to HfO₂, which should shift nothing, yet its vacuum step lies 0.26 ± 0.05 V from that of the stack with no layer, for an unknown cause. So the zero of these shifts is unsure by about that much, and those from the blank were mostly more negative than the measured ones. This layer's mean shift is negative from the blank and positive from the stack with no layer, so the calculation doesn't show which way it moves a threshold.", "threshold_shift_of_all_cells_V": {"mean": -0.221, "standard_error": 0.071, "cells": 128, "mean_from_the_stack_with_no_layer": 0.044}, "r2SCAN": {"vacuum_step_hafnia_less_silica_eV": -1.929, "slab_gap_eV": 3.541, "highest_filled_state_shares": {"O": 0.9, "Si": 0.02, "Hf": 0.0, "Lu": 0.07, "Ti": 0.01}, "lowest_empty_state_shares": {"O": 0.47, "Si": 0.0, "Hf": 0.52, "Lu": 0.0, "Ti": 0.0}, "threshold_shift_V": -0.457, "largest_force_left_eV_per_angstrom": 0.092, "dopants": {"Lu": {"effective_coordination_number": 4.97, "oxygen_bond_angstrom": 2.181, "share_of_its_oxygens_on_Si": 0.35, "share_of_its_oxygens_on_Hf": 0.58}, "Ti": {"effective_coordination_number": 3.79, "oxygen_bond_angstrom": 1.838, "share_of_its_oxygens_on_Si": 0.44, "share_of_its_oxygens_on_Hf": 0.11}}, "Si_O_Si_bridges": 41, "oxygens_on_one_Si": 14, "O_O_bonds": 0}, "structure_from_the_learned_potentials": {"cell_angstrom": [10.5, 10.5, 29.0], "elements": "O Si Si Si O O O Si O O O Si Si O Si O Si Si Si O Si O O Si O O O Si Si O O O O O Si O O Si O O Si O O O O Si O O Si O O O O Si O Si O O O Si Si O O Si O O O O O O O O Hf O O Hf O O O O Hf O O Hf Hf O Hf O O O Hf O Hf O O O O O Hf O Hf O O O Hf O O Hf O O Hf Hf O O Hf O O O O Hf Hf O O O O Hf O Hf O O Hf O O O Hf O O O Hf O Hf O O Hf O O Lu O Lu O O Lu Ti O O Ti O O O O O Lu Lu O Lu", "tags": "111000111110010001101110010110011100010110000011001010110000011100100001212122111212211222111112212121112212111121222211221111222212112222221121111111111111111111111", "positions_angstrom": [[3.004, 3.952, 12.156], [4.408, 3.996, 11.411], [6.338, 7.474, 9.107], [1.159, 3.825, 5.916], [6.919, 7.622, 5.932], [6.469, 1.469, 6.153], [10.321, 4.353, 9.973], [9.375, 3.447, 10.967], [1.931, 10.435, 13.038], [6.793, 9.418, 15.17], [3.447, 8.981, 11.236], [8.874, 3.632, 6.242], [10.361, 4.846, 8.417], [7.2, 0.765, 11.104], [3.841, 4.795, 5.72], [1.033, 4.197, 7.503], [7.846, 0.888, 6.831], [8.191, 1.14, 9.884], [4.283, 9.666, 10.027], [4.77, 3.497, 5.321], [8.479, 5.219, 13.239], [9.691, 0.606, 10.104], [8.073, 6.895, 15.666], [8.081, 8.376, 6.816], [1.217, 0.791, 8.153], [2.609, 4.772, 15.892], [1.856, 8.238, 7.334], [7.29, 5.526, 15.885], [0.461, 10.471, 9.332], [8.982, 2.022, 6.535], [10.392, 9.069, 8.785], [5.452, 2.784, 11.733], [6.777, 6.608, 10.39], [0.79, 3.037, 17.192], [2.26, 1.358, 7.05], [3.602, 4.779, 7.319], [3.718, 9.927, 8.543], [1.866, 3.277, 15.92], [2.317, 4.683, 5.128], [8.362, 2.738, 9.941], [5.7, 1.202, 11.625], [7.567, 8.204, 8.375], [1.594, 2.268, 5.901], [10.159, 4.002, 5.29], [4.715, 6.122, 5.398], [6.066, 3.047, 6.204], [5.18, 5.321, 11.927], [5.496, 8.662, 9.767], [0.318, 7.854, 7.809], [0.245, 6.421, 8.583], [1.511, 10.284, 10.496], [8.157, 9.908, 6.274], [5.42, 0.498, 13.04], [4.162, 3.597, 8.261], [10.399, 2.709, 11.999], [6.195, 6.559, 11.922], [7.372, 3.883, 5.68], [3.384, 2.216, 7.862], [7.768, 0.681, 8.416], [3.17, 9.232, 7.167], [5.41, 7.195, 6.408], [4.126, 4.007, 9.801], [8.38, 4.249, 11.962], [1.977, 9.437, 11.796], [5.585, 6.609, 7.923], [2.811, 0.039, 6.274], [4.7, 0.648, 10.488], [9.612, 7.793, 6.688], [8.996, 4.578, 7.564], [4.389, 8.449, 6.476], [5.712, 3.369, 7.776], [4.417, 0.122, 17.866], [4.28, 0.018, 23.444], [9.967, 0.282, 19.116], [5.753, 0.02, 22.059], [0.476, 8.907, 18.495], [2.988, 8.776, 23.816], [8.273, 7.018, 21.865], [9.153, 8.347, 19.478], [4.172, 8.418, 19.596], [4.406, 4.182, 16.908], [8.276, 3.519, 21.866], [1.743, 8.869, 20.215], [4.281, 3.519, 23.447], [6.865, 5.272, 22.35], [2.172, 8.055, 17.617], [1.082, 3.524, 19.199], [5.748, 7.02, 22.057], [0.182, 1.768, 23.867], [0.181, 8.77, 23.869], [3.229, 10.388, 19.585], [3.012, 3.658, 18.431], [5.885, 1.375, 18.294], [7.161, 1.615, 20.073], [4.594, 5.605, 20.159], [3.027, 0.02, 21.858], [5.428, 8.768, 23.872], [8.302, 2.22, 17.73], [9.532, 3.519, 23.447], [0.593, 6.848, 19.056], [1.614, 5.273, 22.345], [4.456, 1.581, 19.906], [1.948, 5.079, 20.241], [5.984, 2.363, 16.393], [1.618, 1.771, 22.343], [0.497, 7.022, 22.054], [9.673, 9.27, 16.931], [6.868, 1.769, 22.352], [1.676, 1.966, 20.22], [9.795, 4.505, 19.534], [5.824, 7.188, 19.517], [9.411, 6.488, 20.114], [5.752, 3.52, 22.06], [7.91, 4.492, 14.633], [1.617, 8.772, 22.342], [0.502, 0.021, 22.053], [0.179, 5.27, 23.869], [5.426, 5.27, 23.873], [1.274, 7.369, 14.833], [4.085, 3.664, 20.069], [9.53, 7.02, 23.446], [8.279, 0.013, 21.866], [7.811, 4.567, 17.097], [1.128, 8.068, 12.071], [3.862, 8.946, 15.185], [8.206, 10.258, 19.763], [3.025, 3.522, 21.862], [9.535, 0.017, 23.446], [8.239, 5.272, 23.82], [8.242, 1.772, 23.821], [7.756, 8.648, 16.659], [2.985, 5.275, 23.816], [8.92, 1.709, 15.241], [3.887, 6.094, 17.781], [6.866, 8.77, 22.35], [3.021, 7.029, 21.86], [0.5, 3.522, 22.054], [2.989, 1.772, 23.815], [4.278, 7.021, 23.445], [5.429, 1.769, 23.872], [2.737, 6.905, 19.361], [1.827, 0.065, 18.127], [8.239, 8.769, 23.823], [5.351, 9.259, 13.92], [5.623, 3.539, 18.627], [6.81, 8.761, 20.329], [1.136, 4.218, 12.859], [6.617, 7.46, 17.789], [0.136, 0.827, 13.758], [1.077, 3.052, 14.53], [3.252, 2.405, 16.12], [2.947, 0.176, 16.248], [7.764, 2.805, 16.088], [10.009, 5.781, 13.326], [5.502, 7.85, 12.577], [0.115, 7.758, 13.587], [7.466, 6.411, 12.921], [9.812, 9.31, 13.801], [7.39, 5.698, 20.049], [1.024, 0.568, 15.596], [5.667, 5.36, 15.807], [7.823, 3.705, 19.268], [10.087, 1.006, 17.034], [7.196, 10.286, 18.012], [2.977, 7.082, 15.99]]}, "structure_after_r2SCAN": {"cell_angstrom": [10.5, 10.5, 29.0], "elements": "O Si Si Si O O O Si O O O Si Si O Si O Si Si Si O Si O O Si O O O Si Si O O O O O Si O O Si O O Si O O O O Si O O Si O O O O Si O Si O O O Si Si O O Si O O O O O O O O Hf O O Hf O O O O Hf O O Hf Hf O Hf O O O Hf O Hf O O O O O Hf O Hf O O O Hf O O Hf O O Hf Hf O O Hf O O O O Hf Hf O O O O Hf O Hf O O Hf O O O Hf O O O Hf O Hf O O Hf O O Lu O Lu O O Lu Ti O O Ti O O O O O Lu Lu O Lu", "tags": "111000111110010001101110010110011100010110000011001010110000011100100001212122111212211222111112212121112212111121222211221111222212112222221121111111111111111111111", "positions_angstrom": [[3.145, 3.925, 12.168], [4.528, 4.004, 11.393], [6.359, 7.453, 9.098], [1.159, 3.825, 5.916], [6.919, 7.622, 5.932], [6.469, 1.469, 6.153], [10.395, 4.34, 9.966], [9.491, 3.402, 10.96], [2.128, 10.477, 12.977], [7.096, 9.464, 15.131], [3.554, 8.972, 11.21], [8.874, 3.632, 6.242], [10.361, 4.846, 8.417], [7.28, 0.751, 11.102], [3.841, 4.795, 5.72], [1.033, 4.197, 7.503], [7.846, 0.888, 6.831], [8.248, 1.13, 9.87], [4.355, 9.677, 9.997], [4.77, 3.497, 5.321], [8.668, 5.25, 13.187], [9.74, 0.592, 10.108], [8.497, 6.983, 15.579], [8.081, 8.376, 6.816], [1.217, 0.791, 8.153], [2.984, 4.805, 15.808], [1.856, 8.238, 7.334], [7.704, 5.627, 15.888], [0.5, 10.45, 9.335], [8.982, 2.022, 6.535], [10.392, 9.069, 8.785], [5.58, 2.799, 11.687], [6.85, 6.577, 10.355], [1.22, 3.095, 17.158], [2.26, 1.358, 7.05], [3.602, 4.779, 7.319], [3.718, 9.927, 8.543], [2.225, 3.326, 15.826], [2.317, 4.683, 5.128], [8.448, 2.725, 9.942], [5.784, 1.209, 11.601], [7.567, 8.204, 8.375], [1.594, 2.268, 5.901], [10.159, 4.002, 5.29], [4.715, 6.122, 5.398], [6.066, 3.047, 6.204], [5.271, 5.338, 11.942], [5.548, 8.657, 9.746], [0.318, 7.854, 7.809], [0.245, 6.421, 8.583], [1.561, 10.223, 10.477], [8.157, 9.908, 6.274], [5.532, 0.524, 13.032], [4.162, 3.597, 8.261], [10.551, 2.678, 11.968], [6.319, 6.549, 11.898], [7.372, 3.883, 5.68], [3.384, 2.216, 7.862], [7.768, 0.681, 8.416], [3.17, 9.232, 7.167], [5.41, 7.195, 6.408], [4.176, 4.027, 9.799], [8.53, 4.209, 11.98], [2.105, 9.436, 11.78], [5.585, 6.609, 7.923], [2.811, 0.039, 6.274], [4.79, 0.655, 10.459], [9.612, 7.793, 6.688], [8.996, 4.578, 7.564], [4.389, 8.449, 6.476], [5.712, 3.369, 7.776], [4.839, 0.262, 17.8], [4.838, 0.095, 23.414], [10.421, 0.396, 19.098], [6.311, 0.096, 22.029], [0.948, 9.003, 18.491], [3.546, 8.853, 23.786], [8.831, 7.094, 21.835], [9.672, 8.44, 19.52], [4.672, 8.502, 19.498], [4.792, 4.212, 16.816], [8.834, 3.595, 21.836], [2.256, 8.978, 20.18], [4.838, 3.596, 23.417], [7.423, 5.348, 22.32], [2.605, 8.169, 17.554], [1.577, 3.568, 19.154], [6.306, 7.097, 22.027], [0.739, 1.845, 23.837], [0.739, 8.847, 23.839], [3.684, 10.518, 19.529], [3.493, 3.648, 18.36], [6.338, 1.473, 18.257], [7.668, 1.713, 20.053], [5.077, 5.734, 20.055], [3.585, 0.097, 21.828], [5.986, 8.844, 23.842], [8.689, 2.305, 17.684], [10.09, 3.595, 23.417], [1.11, 6.922, 19.053], [2.172, 5.35, 22.315], [4.962, 1.674, 19.878], [2.509, 5.1, 20.18], [6.372, 2.468, 16.358], [2.176, 1.848, 22.314], [1.054, 7.099, 22.024], [10.092, 9.344, 16.944], [7.426, 1.846, 22.322], [2.219, 2.018, 20.185], [10.304, 4.572, 19.484], [6.34, 7.297, 19.5], [9.928, 6.573, 20.084], [6.31, 3.597, 22.03], [8.238, 4.551, 14.628], [2.175, 8.848, 22.312], [1.06, 0.098, 22.023], [0.737, 5.347, 23.84], [5.984, 5.347, 23.843], [1.475, 7.323, 14.852], [4.57, 3.78, 20.002], [10.088, 7.096, 23.416], [8.836, 0.09, 21.836], [8.286, 4.676, 17.074], [1.279, 8.072, 12.117], [4.151, 8.971, 15.119], [8.668, 10.36, 19.726], [3.583, 3.598, 21.833], [10.093, 0.094, 23.416], [8.797, 5.348, 23.79], [8.799, 1.848, 23.791], [8.182, 8.751, 16.573], [3.543, 5.352, 23.786], [9.259, 1.759, 15.213], [4.209, 6.11, 17.674], [7.424, 8.846, 22.32], [3.579, 7.106, 21.83], [1.058, 3.598, 22.024], [3.547, 1.849, 23.785], [4.835, 7.098, 23.415], [5.987, 1.846, 23.842], [3.248, 6.984, 19.275], [2.248, 0.168, 18.092], [8.797, 8.846, 23.793], [5.642, 9.279, 13.886], [6.099, 3.644, 18.587], [7.324, 8.849, 20.309], [1.268, 4.263, 12.778], [7.139, 7.533, 17.761], [0.386, 0.877, 13.751], [1.33, 3.153, 14.494], [3.609, 2.448, 15.985], [3.318, 0.23, 16.199], [8.152, 2.901, 16.041], [10.179, 5.844, 13.217], [5.685, 7.88, 12.532], [0.292, 7.78, 13.643], [7.599, 6.391, 12.887], [10.039, 9.359, 13.889], [7.888, 5.78, 20.044], [1.392, 0.683, 15.55], [6.086, 5.451, 15.82], [8.306, 3.8, 19.218], [10.482, 1.092, 17.022], [7.642, 10.369, 17.975], [3.258, 7.11, 15.912]]}, "run_times": ["melt and quench of 2 cells with the learned potential PET-MAD, 64 runs (165 atoms): 2,186 to 5,502 s each on 4 vCPUs (AMD EPYC, Intel Xeon).", "r²SCAN relaxation, 128 runs (165 atoms): 105 to 862 s each on 16 vCPUs (AMD EPYC, Intel Xeon).", "HSE06 single point, 4 runs (165 atoms): 472 to 562 s each on 16 vCPUs (AMD EPYC)."]}